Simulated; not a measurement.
{"formula": "C10H12O3N2", "space_group": "P1", "property": "band gap under pressure", "method": {"name": "r²SCAN+rVV10, from cells of slightly less and more volume with the shape and atoms relaxed, at 0 K", "program": "dft", "known_error": "In our tests of r²SCAN on nine mostly stiff crystals without moments, the gap's dE/d ln V was on average 1.0 eV from the measured one and its dE/dP 7 meV per GPa, though a soft crystal's error per GPa can be many times that."}, "notes": ["Its molecules, chains or layers are only weakly bound to one another, so the modulus, and any slope per GPa, is rough.", "The remaining notes are on the crystal's structure and ground state.", "In a crystal of molecules, the gap in r²SCAN+rVV10 was typically 35 to 45% narrower than by G₀W₀ in our tests."], "caution": "Some of these results are doubtful; see the notes after them.", "values": {"gap_slope_with_pressure_meV_per_GPa": -56.7, "gap_slope_with_log_volume_eV": 0.62, "least_direct_gap_slope_with_log_volume_eV": 0.86, "hydrostatic_bulk_modulus_GPa": 10.9}, "structure": {"cell": {"a": 4.699, "b": 6.052, "c": 9.84, "alpha": 73.67, "beta": 84.32, "gamma": 79.02}, "sites": [["C", "1a", 0, 0, 0], ["C", "1a", 0.0119, 0.4724, 0.3164], ["C", "1a", 0.0481, 0.8953, 0.8734], ["C", "1a", 0.0871, 0.4636, 0.4645], ["C", "1a", 0.1665, 0.2492, 0.2786], ["C", "1a", 0.3512, 0.5996, 0.6059], ["C", "1a", 0.5182, 0.7836, 0.5884], ["C", "1a", 0.6244, 0.3819, 0.9418], ["C", "1a", 0.6546, 0.9381, 0.5756], ["C", "1a", 0.8775, 0.8253, 0.1266], ["H", "1a", 0.1108, 0.0933, 0.3557], ["H", "1a", 0.1026, 0.2551, 0.1741], ["H", "1a", 0.1206, 0.0215, 0.7801], ["H", "1a", 0.2055, 0.0352, 0.0252], ["H", "1a", 0.1514, 0.626, 0.6707], ["H", "1a", 0.2141, 0.739, 0.8977], ["H", "1a", 0.2899, 0.7016, 0.1912], ["H", "1a", 0.4019, 0.2375, 0.274], ["H", "1a", 0.4766, 0.4286, 0.6544], ["H", "1a", 0.7752, 0.0753, 0.5677], ["H", "1a", 0.777, 0.4813, 0.3205], ["H", "1a", 0.846, 0.8494, 0.8526], ["O", "1a", -0.0063, 0.3348, 0.5703], ["O", "1a", 0.2735, 0.6034, 0.4652], ["O", "1a", 0.6158, 0.8195, 0.141], ["N", "1a", 0.0789, 0.677, 0.2096], ["N", "1a", 0.7988, 0.2128, 0.9688]], "relaxed_in": "r²SCAN+rVV10", "starting_structure": "a measured one from the Crystallography Open Database"}, "ground_state": {"method": "r²SCAN+rVV10", "program": "dft", "energy_above_hull_meV_per_atom": 319, "band_gap_eV": 4.97, "magnetic_order": "none"}, "notes_on_the_results": {"notes": ["With 2% less and more volume (steps of 0.02 in ln V), and the shape and atoms relaxed, the pressure changes by +0.23 and −0.20 GPa, which is a bulk modulus of 10.9 GPa. Each 1% of volume changes a by 0.20%, b by 0.39% and c by 0.33%, and the angles too.", "The r²SCAN+rVV10 gap changes by −11 meV when squeezed and by +14 meV when stretched, so dE/d ln V is 0.62 eV and dE/dP is −56.7 meV per GPa.", "The least direct gap changes by −15 meV when squeezed and by +19 meV when stretched, so its dE/d ln V is 0.86 eV and its dE/dP is −78.7 meV per GPa.", "A slope of under 1 eV in the volume is within the method's error, so even its sign is unsure.", "The remaining notes are on the crystal's structure and ground state.", "Its volume ends 7% smaller than in the measured structure from which it began. The calculation leaves out thermal and zero-point expansion."]}, "run_times": {"this_property": ["r²SCAN+rVV10 relaxation in a fixed cell, 11 runs (27 atoms, 168 k-points): from 20 s (1 step) to 70 s (10 steps) on 16 vCPUs, summing to 8.7 min.", "r²SCAN+rVV10 single point with band energies, 3 runs (27 atoms, 40 k-points, bands at 95 k-points): 9 to 12 s each on 16 vCPUs (AMD EPYC), summing to 30 s.", "Together these used 2.4 vCPU-hours."]}}